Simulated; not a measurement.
{"formula": "Na2Cr2SnSe6", "space_group": "C2/m", "property": "orbital make-up of the electronic states", "method": {"name": "r²SCAN, with Löwdin's projections of the states", "program": "our DFT code", "known_error": "In our tests on 61 crystals, our DFT code and VASP agreed within 0.05 eV on a centre and 1 point on a share nine times in ten, but another choice of orbitals often changes a share by 10 to 60% of itself, and typically moves a centre by 0.1 eV, or by 0.3 for an early metal's d and 0.7 for a metal's p."}, "notes": ["Our DFT code projects the states on free atoms' orbitals, made orthogonal by Löwdin's method, and our own script averages over energy, so counts and shares are approximate.", "A shell's centre is the mean energy of the middle 80% of its filled states, over all its element's atoms, and its marks are the means around their 10% and 90% points. Its count includes its share of the bonds, so a formally empty shell has one too.", "Energies are from the valence-band top, and states are counted down to −17 eV. A shell may have gaps between its marks, so its centre is a mean and needn't be a level. Weight in a distant band can pull a mark far out, and the centre too.", "The shares of the highest filled and the lowest empty state are means over any states that are degenerate with them. Those within 0.3 eV can differ, since a flatter band nearby can outweigh that state.", "The rest of the states lies in shells that aren't named, such as most elements' outer s, or in no orbital, as between the atoms. Most metals' empty p shells aren't projected on, so their neighbours' counts and shares take in part of that weight.", "These states are calculated without spin–orbit coupling, which would split Se 4p and Sn 5p.", "The remaining notes are on the crystal's structure and ground state.", "With spin–orbit coupling a gap in r²SCAN is usually too narrow, so it needn't be nearer the real one than the gap without.", "r²SCAN can choose the wrong magnetic order, or give one to a crystal that really has none."], "caution": "The crystal's structure or ground state is in some doubt; see the notes after the results.", "structure": {"cell": {"a": 6.502, "b": 11.361, "c": 7.313, "beta": 106.62}, "sites": [["Na", "4g", 0, 0.1621, 0], ["Cr", "4h", 0, 0.3321, 0.5], ["Sn", "2c", 0, 0, 0.5], ["Se", "4i", 0.2802, 0, 0.2935], ["Se", "8j", 0.2403, 0.1754, 0.7047]], "relaxed_in": "r²SCAN", "starting_structure": "a calculated one from the Alexandria database"}, "values": {"filled_shells": {"Cr 3d": {"electrons_per_atom": 4.7, "centre_eV": -1.83, "lower_mark_eV": -4.1, "upper_mark_eV": -0.7}, "Sn 5s": {"electrons_per_atom": 1.3, "centre_eV": -7.6, "lower_mark_eV": -13.3, "upper_mark_eV": -4.5}, "Sn 5p": {"electrons_per_atom": 2.0, "centre_eV": null, "lower_mark_eV": null, "upper_mark_eV": -1.8}, "Se 4p": {"electrons_per_atom": 4.7, "centre_eV": -2.27, "lower_mark_eV": -4.3, "upper_mark_eV": -0.6}}, "shares_within_0.3_eV_of_the_valence_band_top_percent": {"Se 4p": 89, "Cr 3d": 7, "Sn 5p": 1, "the rest": 2}, "shares_within_0.3_eV_of_the_conduction_band_bottom_percent": {"Se 4p": 44, "Sn 5s": 24, "Cr 3d": 24, "Sn 5p": 1, "the rest": 8}, "shares_of_the_highest_filled_state_percent": {"Se 4p": 96, "Sn 5p": 2, "the rest": 2}, "shares_of_the_lowest_empty_state_percent": {"Se 4p": 43, "Sn 5s": 28, "Cr 3d": 20, "Sn 5p": 1, "the rest": 9}}, "ground_state": {"method": "r²SCAN", "program": "our DFT code", "energy_above_hull_meV_per_atom": 0, "magnetic_order": "antiferromagnetic"}, "notes_on_the_results": {"notes": ["Part of Sn 5p lies far down, among the s bands, which pull its lower mark down to −12.7 eV, and can pull its centre too, which comes out at −5.54 eV, so neither is given as a value.", "The remaining notes are on the crystal's structure and ground state.", "The ground state's band edges weren't searched for again with spin–orbit coupling, so its gap with that may be too wide.", "Without a U, the gap in r²SCAN of a compound with moments on an open d shell can be several times too narrow."]}, "run_times": {"this_property": ["Our DFT code, r²SCAN single point with density of states (22 atoms, 48 k-points, 360-point k-mesh for the density of states, spin-polarised): 2.5 min on 16 vCPUs (Intel Xeon)."]}}